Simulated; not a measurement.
{"reaction": "[As(HPO₄)(OH)₄]⁻ + 2 e⁻ ⇌ [AsO(PO₄)(OH)]³⁻ + 2 H₂O", "what": "Reduction of As(V) with 1 × phosphate, at a net charge of −1, to As(III), with no proton", "ligand": {"name": "phosphate", "as_a_neutral_molecule": "H₃PO₄", "SMILES_without_its_movable_protons,_and_with_its_donors_numbered": "[O-:1]P([O-:2])([O-:3])=[O:4]"}, "about": "An equilibrium in water at 25 °C and infinite dilution, of the sort that decides what wet etches, cleans and polishes dissolve and keep in solution. A complex here has one central atom, and is given in its lowest form found, with whatever number of bound waters that has. Ions and ligands are crossed to fill series, so many of these species would really precipitate, polymerise or react further, or form too slowly to be seen, and none of that is considered.", "series": ["Reduction of M(V) with 1 × phosphate, at a net charge of −1, to M(III), with no proton", "Reduction of As(V) with 1 × L, at a net charge of −1, to As(III), with no proton", "Reduction of As(V) with n × phosphate, at a net charge of −1, to As(III), with no proton", "Reduction of As(V) with 1 × phosphate, at a net charge of q, to As(III), with no proton"], "method": {"solvent": "There are two models of the water, both inside a continuum. The fuller one gives each solute 12 explicit outer waters, beyond any that are bound to its centre. The other has no outer waters. The continuum has no hydrogen bonds, and hydrates small or highly charged ions too weakly, so without outer waters a reaction that neutralises charge is often too favourable by many powers of ten.", "structures": "The learned potential OrbMol-v2, with a cheap continuum and corrections from DFT, searched the number of bound waters, the donors, the protons' places, the shape and the conformation. The lowest forms were then relaxed in B3LYP-D4 by PySCF, in C-PCM water with SMD's radii, with def2-SVP on H to F, def2-TZVP on heavier atoms (less the main groups' f functions), and diffuse functions on N, chalcogens and halogens. They were ranked by their free energy in ωB97M-V, the main method, less 8 kJ/mol for each bound water, which is our estimate of its gain from outer waters. The lowest was given outer waters, as were any close second and any likely form with one or two more bound waters, which may last only among outer ones. The lowest of those was then taken, by that method and the potential's vibrations, or by DFT's own where those were in doubt. It's used in every method. The model with no outer waters uses the form from which that cluster was begun, which needn't be its own lowest. Except under its clusters, a species is described below as it is with no outer waters.", "outer_waters": "The learned potential searched about 250 arrangements of the outer waters on that form, and B3LYP-D4 relaxed the whole of the likeliest cluster in which the solute keeps its protons and ligands. Its vibrations are from one-sided differences of DFT's forces, less the potential's estimate of their anharmonic error. A solute X has the chemical potential of X(H₂O)₁₂, less that of (H₂O)₁₂ at a twelfth of the liquid's concentration. One minimum so stands for the liquid's many arrangements. Bound waters may come off as it relaxes, which leaves more than 12 outer ones, and those further ones are subtracted at water's own chemical potential. The solute's conformation isn't searched again among the waters, so it may keep an inner hydrogen bond that they would really open. A free ligand, or an ion with only water's ligands, usually has the mean of two or three independent searches. Any CCSD(T) value with outer waters is ωB97M-V's, plus what CCSD(T) changes in the reaction without them, in which each proton is for this counted as H₃O⁺ less H₂O. There is none if a species has another form among the waters.", "free_energies": "All methods share the terms for nuclear motion: a rigid rotor with B3LYP-D4's unscaled harmonic vibrations, from differences of its forces, with Grimme's free-rotor entropy for modes under about 100 cm⁻¹. Small imaginary wavenumbers, which waters' nearly free turns often give, count as real. The terms include the spin's multiplicity and the symmetry number, which for a complex and its clusters is that of its donors on the nearest ideal polyhedron, halved if it's chiral and its ligand isn't. A linear complex has the whole molecule's, if that is larger. Other forms, conformers and orbital degeneracy aren't counted. Solutes are at 1 mol/L, and water is the pure liquid.", "energies": "Final energies are single points by PySCF, in the def2-TZVPD basis with density fitting, in SMD's continuum of water at 25 °C, with SMD18's radii for Br and I and at least 2 Å for each metal. Elements past Kr have def2's scalar-relativistic core potentials, and there is no other relativity, no spin–orbit coupling and no counterpoise correction. The second continuum is C-PCM, with 1.2 times the van der Waals radii (1.32 Å for H, and at least 2.4 Å for metals) and no surface tensions. The values in a vacuum are on the same structures. There most ions with two or more negative charges don't bind their last electrons, which only the basis holds in.", "water": "With outer waters, a water molecule's chemical potential is the step from (H₂O)₁₂ to (H₂O)₁₃, by the means of about 16 searches of each. Without them, it's that of one molecule in the continuum, at 55.34 mol/L.", "protons": "With outer waters, the proton's chemical potential is calculated, as the step from (H₂O)₁₂ to H⁺(H₂O)₁₂. Without them it isn't calculated: its hydration free energy is −1112.5 kJ/mol, which Tissandier and colleagues derived from measurements (as given by Kelly, Cramer and Truhlar, J. Phys. Chem. B 111, 408).", "electrons": "The electron is at the standard hydrogen electrode, with H₂ gas at 1 bar calculated in the same method.", "properties": "Charges, spins and Wiberg's bond orders are of ωB97M-V's orbitals in SMD, in intrinsic atomic orbitals that are built on the free atoms' Hartree–Fock orbitals. The frontier levels are that calculation's too, where the lowest empty one is often a diffuse state, and the dipole is about the centre of mass.", "tests": "Of 464 species that were searched again with twice the starts, 13 came out over 14 kJ/mol lower with outer waters, which is 2.5 powers of ten in a constant, and 13 as much higher. The largest fall was 25 kJ/mol. Of 925 searches of outer waters on ions that had several, 1 ended over 25 kJ/mol above their middle one, or the lower of two. Such a stray is left out, but wouldn't be noticed in a complex with a ligand, which nearly always has only one. In 189 reactions with no outer waters, ωB97M-V/def2-QZVPPD was 2.9 kJ/mol from the main method on average (4.2% of their free energies' mean size). In 189 reactions with no outer waters, ωB97M-V by Psi4 was 0.9 kJ/mol from the main method on average (1.3% of their free energies' mean size).", "runs": "The runs below include those on rival forms, whose warnings needn't apply to the forms that are used."}, "results": [{"model": "with 12 outer waters", "equation": "[As(HPO₄)(OH)₄]⁻ + 2 e⁻ ⇌ [AsO(PO₄)(OH)]³⁻ + 2 H₂O", "known_error": "Against 76 potentials that were measured, or follow from measured constants, ωB97M-V's values with 12 outer waters were 0.20 V off on average (34% of their mean size), with a mean error of +0.12. The other methods' average misses were: PBE0-D3(BJ) 0.19, r²SCAN-D4 0.31, CCSD(T) 0.08 (on 12). Between like-charged cases that differ only in the ion or the ligand, the 104 changes were off by 35% of their measured mean size, and 96% of the 83 of 0.2 V or more had the right sign. Within one oxidation state, the 46 changes were off by 14% of their measured mean size, and 100% of the 35 of 0.2 V or more had the right sign. The check of ωB97M-V, whose marks were 0.3 V, 50% and 85%, was passed. For the 4 with this ion, the mean error was −0.14. For the 2 with this ligand, the mean error was −0.11. Too few have this case's charges to give an error for those.", "scatter": "Independent searches of one solute's outer waters scatter by about 6 kJ/mol, which here is a standard deviation of about 0.04 in the value.", "standard potential against the hydrogen electrode, in V": {"ωB97M-V": 0.08, "PBE0-D3(BJ)": 0.18, "r²SCAN-D4": 0.11}, "agreement": "The 3 methods agree in sign, and span 0.10. They share the structures and the model of the water, whose errors aren't in that spread."}, {"model": "with no outer waters", "equation": "[As(HPO₄)(OH)₄]⁻ + 2 e⁻ ⇌ [AsO(PO₄)(OH)]³⁻ + 2 H₂O", "known_error": "Against 76 potentials that were measured, or follow from measured constants, ωB97M-V's values with no outer waters were 0.47 V off on average (83% of their mean size), with a mean error of +0.43. The other methods' average misses were: PBE0-D3(BJ) 0.36, r²SCAN-D4 0.27, LC-ωPBE-D3(BJ) 0.44, CCSD(T) 0.29 (on 12). Between like-charged cases that differ only in the ion or the ligand, the 104 changes were off by 29% of their measured mean size, and 99% of the 83 of 0.2 V or more had the right sign. Within one oxidation state, the 46 changes were off by 18% of their measured mean size, and 100% of the 35 of 0.2 V or more had the right sign. The check of ωB97M-V, whose marks were 0.3 V, 50% and 85%, was missed. For the 4 with this ion, the mean error was −0.11. For the 2 with this ligand, the mean error was +0.31. Too few have this case's charges to give an error for those.", "standard potential against the hydrogen electrode, in V": {"ωB97M-V": -0.08, "PBE0-D3(BJ)": -0.26, "r²SCAN-D4": -0.29, "LC-ωPBE-D3(BJ)": -0.31}, "agreement": "The 4 methods agree in sign, and span 0.23. They share the structures and the model of the water, whose errors aren't in that spread.", "in_another_continuum": {"ωB97M-V in C-PCM": -0.33}}], "free_energy's_parts_kJ_per_mol, with H₂ as the reductant": {"ωB97M-V energy in a vacuum": 3921.6, "ωB97M-V SMD solvation": -1565.7, "the protons' cited hydration": -2225.1, "B3LYP-D4 nuclear motion, with spin and symmetry": -115.3, "total with no outer waters": 15.5, "ωB97M-V change to the model with outer waters": -30.6, "total with 12 outer waters": -15.1}, "species": [{"species": "[As(HPO₄)(OH)₄]⁻", "spin": "singlet", "coordination_number": 5, "shape": "trigonal bipyramidal", "opposite_each_other": ["OH and phosphoryl O of HPO₄"], "bonds_to_the_centre": [{"donor": "phosphoryl O of HPO₄", "B3LYP-D4_lengths_Å": [1.883], "ωB97M-V_bond_orders": [0.54]}, {"donor": "OH", "B3LYP-D4_lengths_Å": [1.74, 1.765, 1.766, 1.811], "ωB97M-V_bond_orders": [0.82, 0.76, 0.76, 0.67]}], "ωB97M-V_charges_e": {"As": 2.16, "HPO₄": -1.44, "OH, on average": -0.43}, "the_ligands'_movable_protons_are_on": {"phosphoryl O": 1}, "most_positive_proton": {"on": "O", "ωB97M-V_charge_e": 0.425, "B3LYP-D4_bond_length_Å": 0.972}, "ωB97M-V_levels_eV": {"highest filled": -10.3, "lowest empty": 0.549}, "ωB97M-V_dipole_D": 12.97, "ωB97M-V_SMD_solvation_energy_kJ_per_mol": -330.3, "B3LYP-D4_zero_point_energy_kJ_per_mol": 222.6, "symmetry_number": 3, "searched": {"relaxations by the learned potential": 660, "constitutions ranked by DFT": 62, "forms that DFT began to relax": 14}, "other_forms": [{"form": "[AsO(HPO₄)(OH)₂]⁻", "spin": "singlet", "shape": "tetrahedral", "donors": {"phosphoryl O of HPO₄": 1, "OH": 2, "O": 1}, "the_ligands'_movable_protons_are_on": {"phosphoryl O": 1}, "free_energy_above_it_with_no_outer_waters_kJ_per_mol": {"ωB97M-V": -3.7, "PBE0-D3(BJ)": -5.3, "r²SCAN-D4": 1.3, "LC-ωPBE-D3(BJ)": -4.7}}, {"form": "[AsO(H₂PO₄)(OH)₃]⁻", "spin": "singlet", "shape": "trigonal bipyramidal", "donors": {"phosphoryl O of H₂PO₄": 1, "OH": 3, "O": 1}, "the_ligands'_movable_protons_are_on": {"phosphoryl O": 2}, "free_energy_above_it_with_no_outer_waters_kJ_per_mol": {"ωB97M-V": 9.5, "PBE0-D3(BJ)": 9.3, "r²SCAN-D4": 8.5, "LC-ωPBE-D3(BJ)": 11.8}}], "B3LYP-D4_harmonic_wavenumbers_cm⁻¹": "44 60 145 162 199 234 264 273 277 301 325 338 376 386 419 430 439 486 532 559 604 650 695 740 803 849 886 1001 1028 1051 1073 1105 1194 1392 2885 3734 3737 3763 3772", "B3LYP-D4_atoms_Å": "As 0.000 0.000 0.000; O 2.824 -1.464 -2.031; P 2.356 -2.044 -0.591; O 1.701 -0.794 0.151; O 3.545 -2.487 0.194; O 1.262 -3.033 -0.914; O 0.682 1.173 -1.132; O -0.772 -1.463 -0.540; O 0.183 0.300 1.730; O -1.614 0.815 -0.104; H 3.612 -0.898 -1.981; H 1.627 0.976 -1.260; H -0.076 -2.183 -0.697; H -0.616 0.756 2.049; H -1.519 1.774 0.013", "forms_compared_with_outer_waters": {"about": "Each is from its own search, and as DFT left it. Their free energies are by ωB97M-V and the learned potential's vibrations, and are unsure by about 10 kJ/mol. ", "forms": [{"form": "[As(HPO₄)(OH)₄]⁻", "spin": "singlet", "shape": "trigonal bipyramidal", "donors": {"phosphoryl O of HPO₄": 1, "OH": 4}, "the_ligands'_movable_protons_are_on": {"phosphoryl O": 1}, "free_energy_kJ_per_mol": 0}, {"form": "[AsO(HPO₄)(OH)₂]⁻", "spin": "singlet", "shape": "tetrahedral", "donors": {"phosphoryl O of HPO₄": 1, "OH": 2, "O": 1}, "the_ligands'_movable_protons_are_on": {"phosphoryl O": 1}, "free_energy_kJ_per_mol": 1}]}, "its_clusters_with_outer_waters": [{"hydrogen_bonds_given_to_the_outer_waters": 4, "hydrogen_bonds_taken_from_them": 8, "ωB97M-V_charge_on_them_e": -0.16, "B3LYP-D4_bonds_to_the_centre_Å": {"phosphoryl O of HPO₄": [1.889], "OH": [1.748, 1.751, 1.76, 1.813]}, "ωB97M-V_chemical_potential_less_that_with_no_outer_waters_kJ_per_mol": -12.2}], "the_first_cluster's_B3LYP-D4_atoms_Å": "As 0.000 0.000 0.000; O 2.987 -1.236 -1.721; P 2.178 -2.188 -0.711; O 1.428 -1.208 0.270; O 3.155 -2.977 0.129; O 1.177 -2.956 -1.534; O 1.154 1.296 -0.294; O -0.689 -1.011 -1.252; O -0.398 -0.331 1.669; O -1.375 1.136 -0.325; H 3.442 -0.495 -1.231; H 2.096 1.023 -0.134; H -0.122 -1.813 -1.426; H -0.966 0.398 2.096; H -1.249 1.975 0.165; O 5.506 -3.876 -1.050; H 4.689 -3.584 -0.588; H 5.423 -3.450 -1.929; O -0.215 -4.568 0.376; H 0.189 -4.049 -0.351; H 0.517 -4.658 1.019; O -0.304 3.318 1.186; H -0.295 4.252 0.928; H 0.487 2.917 0.778; O 2.196 -4.661 1.999; H 2.571 -4.081 1.284; H 2.553 -5.544 1.819; O -1.640 1.576 2.935; H -1.262 2.338 2.449; H -2.614 1.601 2.760; O -3.903 0.178 0.048; H -2.988 0.507 -0.137; H -4.431 0.451 -0.717; O 3.989 -3.471 3.878; H 3.342 -3.931 3.300; H 4.201 -2.661 3.379; O 3.805 0.667 -0.023; H 4.045 0.125 0.773; H 4.494 1.339 -0.132; O -4.328 1.465 2.411; H -4.734 2.330 2.246; H -4.276 1.029 1.523; O 4.117 -1.138 2.023; H 3.290 -0.870 2.494; H 3.827 -1.837 1.393; O 4.853 -2.471 -3.449; H 4.189 -1.980 -2.919; H 5.489 -1.798 -3.735; O 1.827 -0.406 3.374; H 1.063 -0.389 2.756; H 1.877 0.494 3.729"}, {"species": "[AsO(PO₄)(OH)]³⁻", "spin": "singlet", "coordination_number": 3, "shape": "trigonal pyramidal", "bonds_to_the_centre": [{"donor": "phosphoryl O of PO₄", "B3LYP-D4_lengths_Å": [1.904], "ωB97M-V_bond_orders": [0.62]}, {"donor": "O", "B3LYP-D4_lengths_Å": [1.697], "ωB97M-V_bond_orders": [1.15]}, {"donor": "OH", "B3LYP-D4_lengths_Å": [1.868], "ωB97M-V_bond_orders": [0.7]}], "ωB97M-V_charges_e": {"As": 1.23, "PO₄": -2.46, "O": -1.17, "OH": -0.59}, "most_positive_proton": {"on": "O", "ωB97M-V_charge_e": 0.361, "B3LYP-D4_bond_length_Å": 0.998}, "ωB97M-V_levels_eV": {"highest filled": -8.427, "lowest empty": 1.344}, "ωB97M-V_dipole_D": 10.56, "ωB97M-V_SMD_solvation_energy_kJ_per_mol": -1834.4, "B3LYP-D4_zero_point_energy_kJ_per_mol": 83.2, "symmetry_number": 0.5, "searched": {"relaxations by the learned potential": 220, "constitutions ranked by DFT": 18, "forms that DFT began to relax": 9}, "B3LYP-D4_harmonic_wavenumbers_cm⁻¹": "44 74 179 210 256 266 309 387 431 501 510 532 579 687 738 806 937 1023 1062 1189 3197", "B3LYP-D4_atoms_Å": "As 0.000 0.000 0.000; O -1.677 -0.192 -0.882; P -2.058 -1.488 -1.805; O -3.551 -1.347 -2.085; O -1.722 -2.722 -0.944; O -1.194 -1.422 -3.065; O -0.446 1.157 1.159; O -0.234 -1.568 0.988; H -0.752 -2.165 0.378", "its_clusters_with_outer_waters": [{"hydrogen_bonds_given_to_the_outer_waters": 0, "hydrogen_bonds_taken_from_them": 12, "ωB97M-V_charge_on_them_e": -0.96, "B3LYP-D4_bonds_to_the_centre_Å": {"phosphoryl O of PO₄": [1.9], "O": [1.717], "OH": [1.854]}, "ωB97M-V_chemical_potential_less_that_with_no_outer_waters_kJ_per_mol": -75.0}], "the_first_cluster's_B3LYP-D4_atoms_Å": "As 0.000 0.000 0.000; O -0.655 -0.767 -1.610; P -1.699 -1.971 -1.893; O -3.000 -1.314 -2.371; O -1.887 -2.730 -0.571; O -1.062 -2.839 -2.973; O -1.446 0.633 0.675; O 0.124 -1.630 0.875; H -0.625 -2.186 0.538; O -1.250 0.847 3.405; H -1.288 0.821 2.415; H -1.603 -0.029 3.666; O 1.264 -0.246 -5.296; H 0.681 0.309 -4.714; H 1.440 0.305 -6.074; O -3.255 -1.280 1.280; H -2.899 -1.935 0.631; H -2.651 -0.508 1.103; O -0.776 -5.220 -0.384; H -0.046 -5.100 -1.025; H -1.231 -4.342 -0.421; O -2.352 -1.770 3.779; H -3.119 -1.804 4.370; H -2.735 -1.670 2.865; O -0.861 -2.099 -5.553; H -0.929 -2.391 -4.604; H -0.073 -1.513 -5.566; O 2.330 -2.838 -0.193; H 2.667 -3.466 0.463; H 1.543 -2.415 0.239; O -0.494 1.076 -3.674; H -1.316 0.815 -4.148; H -0.499 0.472 -2.895; O -2.753 -0.141 -4.838; H -2.159 -0.807 -5.256; H -2.916 -0.534 -3.945; O 1.142 -4.268 -2.300; H 1.596 -3.746 -1.601; H 0.366 -3.709 -2.569; O -3.327 1.194 -1.249; H -3.286 0.318 -1.699; H -2.648 1.091 -0.539; O -4.839 -2.857 -3.612; H -4.692 -2.674 -4.551; H -4.156 -2.307 -3.146"}], "run_times": ["a search by a learned potential (OrbMol-v2, with a cheap continuum), with single points by B3LYP-D4 in C-PCM water in PySCF (18 atoms): 185 s on 16 vCPUs (Intel Xeon).", "relaxation of the likeliest forms by B3LYP-D4 in C-PCM water, in PySCF, 4 runs (12 to 18 atoms): 198 to 540 s each on 8 vCPUs (AMD EPYC, Intel Xeon).", "a search by a learned potential (OrbMol-v2, with a cheap continuum), with single points and forces by B3LYP-D4 in C-PCM water in PySCF, 3 runs (15 to 18 atoms): 275 to 446 s each on 16 vCPUs (AMD EPYC, Intel Xeon).", "a search by a learned potential (OrbMol-v2, with a cheap continuum), with single points by B3LYP-D4 in C-PCM water in PySCF (3 atoms): 18 s on 8 vCPUs (AMD EPYC).", "relaxation of the likeliest forms by B3LYP-D4 in C-PCM water, in PySCF (3 atoms): 17 s on 4 vCPUs (AMD EPYC).", "vibrations by B3LYP-D4 in C-PCM water, in PySCF, 3 runs (2 to 9 atoms): 5 to 272 s each on 4 vCPUs (AMD EPYC, Intel Xeon).", "def2-TZVPD single points in PySCF, in four functionals in SMD water, and in ωB97M-V also in C-PCM and a vacuum, 8 runs (2 to 18 atoms): 5 to 597 s each on 4 vCPUs (AMD EPYC, Intel Xeon).", "vibrations by B3LYP-D4 in C-PCM water, in PySCF, 3 runs (12 to 15 atoms): 128 to 243 s each on 16 vCPUs (AMD EPYC, Intel Xeon).", "a search for forms with more bound waters by a learned potential (OrbMol-v2, with a cheap continuum), with single points by B3LYP-D4 in C-PCM water in PySCF, 2 runs (12 to 18 atoms): 29 to 41 s each on 8 vCPUs (AMD EPYC).", "a search of outer waters by a learned potential (OrbMol-v2, with a cheap continuum), 3 runs (45 to 51 atoms): 701 to 966 s each on 32 vCPUs (AMD EPYC).", "relaxation with outer waters by B3LYP-D4 in C-PCM water, in PySCF, 3 runs (45 to 51 atoms): 1,053 to 1,259 s each on 16 vCPUs (AMD EPYC).", "def2-TZVPD single points in PySCF, in three functionals in SMD water (51 atoms): 747 s on 32 vCPUs (AMD EPYC).", "def2-TZVPD single points in PySCF, in three functionals in SMD water, 2 runs (45 to 48 atoms): 1,048 to 1,271 s each on 16 vCPUs (AMD EPYC, Intel Xeon).", "vibrations with outer waters by B3LYP-D4 in C-PCM water, in PySCF, 4 runs (45 to 51 atoms): 1,126 to 2,359 s each on 32 vCPUs (AMD EPYC, Intel Xeon).", "relaxation by B3LYP-D4 in C-PCM water, in PySCF (2 atoms): 17 s on 4 vCPUs (AMD EPYC)."]}